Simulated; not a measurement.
{"formula": "LaFeCo2", "space_group": "R-3m", "property": "plasma frequency and Fermi velocity", "method": {"name": "r²SCAN", "program": "The DFT code and BoltzTraP2 26.3.1", "known_error": "In our tests on 28 metals, its plasma frequencies missed the measured ones by 13% in the median and were mostly too high, most of all in the magnets Fe and FeSn, at 1.7 and 2.6 times the measured."}, "notes": ["BoltzTraP2 interpolated the bands from 1128 irreducible k-points. The sums over the Fermi surface are at 300 K, without spin–orbit coupling. The plasma frequency is Drude's, unscreened. All electrons are taken to have one mean free path λ, which isn't calculated. Correlations that make electrons heavier are left out.", "These are the figures of the magnetic order that is given, and can change much with that order.", "The remaining notes are on the crystal's structure and ground state.", "r²SCAN puts the magnetic metals Cr, Fe and Co too low in energy beside many of their compounds, so one that has been made can seem unstable, most of all where that element is among its competing phases.", "r²SCAN can give a metal moments that are too large, or that the real one lacks, and can choose the wrong order."], "values": {"plasma_frequency_eV": 2.57, "rms_fermi_velocity_1e5_m_per_s": 2.81, "resistivity_times_mean_free_path_1e-16_ohm_m2": 25.3, "lowest_plasma_frequency_eV": 1.43, "highest_plasma_frequency_eV": 2.99, "resistivity_times_mean_free_path_along_best_axis_1e-16_ohm_m2": 20.7, "resistivity_times_mean_free_path_along_worst_axis_1e-16_ohm_m2": 45.2}, "structure": {"cell": {"a": 4.107, "c": 15.109}, "sites": [["La", "3a", 0, 0, 0], ["Fe", "3b", 0, 0, 0.5], ["Co", "6c", 0, 0, 0.1862]], "relaxed_in": "r²SCAN", "starting_structure": "a calculated one from the Alexandria database"}, "ground_state": {"method": "r²SCAN", "program": "dft", "energy_above_hull_meV_per_atom": 171, "magnetic_order": "antiferromagnetic"}, "notes_on_the_results": {"notes": ["The plasma frequency is 2.99 eV in the ab plane and 1.43 along c, with a root mean square of 2.57. On their own k-mesh, these sums have 0.59 states per eV and atom at the Fermi level.", "The resistivity times λ is 20.7 × 10⁻¹⁶ Ω m² in the ab plane and 45.2 along c, with a harmonic mean of 25.3."]}, "run_times": {"this_property": ["r²SCAN single point with band energies, 8 runs (8 atoms, 722 k-points, spin-polarised): from 15 s (bands at 66 k-points) to 62 s (bands at 564 k-points) on 16 vCPUs (Intel Xeon), summing to 5.0 min.", "BoltzTraP2, band interpolation and Boltzmann transport, 4 runs (8 atoms, 12 bands): from 7 s (66 irreducible k-points) to 12 s (1,128 irreducible k-points) on 4 vCPUs (AMD EPYC), summing to 34 s.", "Together these used 82 vCPU-minutes."]}}